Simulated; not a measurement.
{"formula": "BaZnSn2", "space_group": "Cmcm", "property": "relaxed structure and formation energy", "method": {"name": "r²SCAN", "program": "dft", "known_error": "On alloys and other crystals with few anions or none in our tests, it missed measured formation enthalpies by 0.05 eV per atom and volumes by 1.5% on average. Its competing phases and elements may have used one too. Put on one zero, their energies agreed within 0.13 meV per atom in nine of ten, but about one magnetic run in fifty ended in another state."}, "notes": ["A learned potential took the relaxation's first steps, and DFT finished it. No distortion of lower symmetry was looked for, except any that an order of spins or orbitals brings, so the crystal may be unstable against one.", "The values with spin–orbit coupling rest on a further run, with no atom moved. All the others leave it out.", "The hull is built from a list of measured and predicted phases of these elements, in the same method. Most of those were relaxed by a learned potential and then loosely by DFT, which in a few left the potential's cell as it was.", "The states at the Fermi level are averaged over about 0.1 eV.", "A label such as Sn1 counts that element's sites, in the structure's order.", "The formation energy is relative to bcc Ba, hcp Zn and grey Sn.", "r²SCAN puts grey tin, the reference for Sn, about 0.1 eV per atom too far below white tin, the metal (against the real difference in Mehl et al., arXiv:2010.07168). So a metal's formation energy can be about 0.1 eV too high for each Sn atom, as our fit to measured intermetallics also finds, with a wide scatter. That changes its energy above the hull only where elemental Sn is a competing phase."], "structure": {"cell": {"a": 5.058, "b": 19.381, "c": 4.759}, "sites": [["Ba", "4c", 0, 0.1061, 0.25], ["Zn", "4c", 0, 0.3213, 0.25], ["Sn", "4c", 0, 0.4587, 0.25], ["Sn", "4c", 0, 0.751, 0.25]], "relaxed_in": "r²SCAN", "before_relaxation": {"source": "a calculated one from the Alexandria database", "space_group": "Cmcm", "cell": {"a": 4.985, "b": 19.719, "c": 4.825}, "sites": [["Ba", "4c", 0, 0.1041, 0.25], ["Zn", "4c", 0, 0.3236, 0.25], ["Sn", "4c", 0, 0.4598, 0.25], ["Sn", "4c", 0, 0.7502, 0.25]]}}, "values": {"formation_energy_eV_per_atom": -0.538, "energy_above_hull_meV_per_atom": 15, "cohesive_energy_eV_per_atom": 3.05, "band_gap_eV": 0.0, "states_at_fermi_level_per_eV_per_atom": 0.25, "unenhanced_sommerfeld_coefficient_mJ_per_K2_per_mol_of_atoms": 0.59, "density_g_per_cm3": 6.27, "volume_Å3_per_atom": 29.16, "magnetic_order": "none", "formation_energy_with_spin_orbit_eV_per_atom": -0.539, "band_gap_with_spin_orbit_eV": 0.0, "states_at_fermi_level_with_spin_orbit_per_eV_per_atom": 0.25, "dimensions_of_bonding": 3, "is_polar": false, "nearest_neighbours_Å": {"Zn–Sn": 2.66, "Ba–Sn": 3.65}, "neighbours": {"Ba": "10 Sn at 3.65 to 3.81 Å and 4 Zn at 3.75 Å", "Zn": "5 Sn (1 at 2.66, 2 at 2.76 and 2 at 2.87 Å) and 4 Ba at 3.75 Å", "Sn1": "1 Zn at 2.66 Å, 2 Sn at 2.87 Å and 6 Ba (4 at 3.69 and 2 at 3.81 Å)", "Sn2": "4 Zn (2 at 2.76 and 2 at 2.87 Å), 4 Sn at 3.47 Å and 4 Ba (2 at 3.65 and 2 at 3.78 Å)"}, "lowest_mixture_of_other_formulas": [{"formula": "BaZn2Sn2", "space_group": "P4/nmm", "share_of_atoms": 0.625, "formation_energy_eV_per_atom": -0.467, "structure_is_from": "the Materials Project"}, {"formula": "BaSn2", "space_group": "P-3m1", "share_of_atoms": 0.375, "formation_energy_eV_per_atom": -0.696, "structure_is_from": "the Materials Project"}], "energy_above_that_mixture_meV_per_atom": 15}, "notes_on_the_results": {"notes": ["Another structure of this formula, one from the Materials Project in space group Cmcm too but with its atoms arranged differently, lies 205 meV per atom above the crystal.", "The relaxed crystal is itself among the listed phases, one from Alexandria.", "No moments survive from a start with parallel spins.", "Its electrons could fill whole bands, but these overlap the next by at least 1.37 eV."]}, "run_times": {"relaxation_and_ground_state": ["The learned potential PET-MAD, first guess at the structure, which DFT may not use (8 atoms): 9 s on 4 vCPUs (Intel Xeon).", "r²SCAN single point, 4 runs (8 atoms): from 13 s (144 k-points, light settings) to 23 s (384 k-points) on 4 vCPUs (AMD EPYC), summing to 65 s.", "r²SCAN relaxation, 2 runs (8 atoms): 11 s (168 k-points, 5 steps) and 25 s (384 k-points, 6 steps) on 16 vCPUs (AMD EPYC).", "r²SCAN single point with band energies (8 atoms, 196 k-points, bands at 188 k-points): 14 s on 16 vCPUs (AMD EPYC).", "r²SCAN single point with density of states (8 atoms, 100 k-points, 800-point k-mesh for the density of states): 12 s on 16 vCPUs (AMD EPYC).", "r²SCAN+SOC single point with density of states (8 atoms, 100 k-points, 800-point k-mesh for the density of states): 37 s on 16 vCPUs (AMD EPYC).", "Together these used 31 vCPU-minutes."]}}